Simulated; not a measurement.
{"series": "on bare Rh(111): BL₃ dissociates at its bond to L", "what_changes": "the ligand L", "about": "These values are gathered from the members' own records, and the series may have further members that aren't given here. A pair of members is compared in the methods that have both. The methods disagree on it if two put it in opposite orders, each by more than any stated margin, and it's otherwise too close to tell if one is within that margin. Signs are counted likewise. A percentage is null where the mean size is within the margin. Agreement between methods doesn't show that they're right.", "quantities": [{"quantity": "the adsorption energy, in eV", "methods_and_checks": ["Plane-wave PAW DFT on slabs in the DFT code, with no zero-point terms. A learned potential proposed the structures, r²SCAN+rVV10 converged them, and any other method is a single point on those. This sort of step missed our check against measurements. Against 10 barriers from the gas to the dissociation of H₂, CH₄ and NH₃ on elemental metals, derived from experiments, r²SCAN+rVV10 was off by 0.34 eV on average (55% of their mean size), and too low in 9. Of 24 differences over 0.3 eV between those cases, r²SCAN+rVV10 had the right sign in 24, and was off by 0.26 eV (35%) on average. Most of the references are for a rigid face, where ours relaxes. That of H₂ on Ru is on the way in from the gas, where ours is a later saddle. No precursor was checked. RPBE has no dispersion term, so can put a state that dispersion binds, as it does a large adsorbed molecule, far too high. The methods' agreement is therefore also counted without it."], "members": [{"member": "Cl", "note": "Its own record lists a doubt.", "r²SCAN+rVV10": -1.74, "rev-vdW-DF2": -1.4, "RPBE": -0.01}, {"member": "H (monomer)", "note": "Its own record lists a doubt. Its path starts with one bond already parted, for which no saddle was located.", "r²SCAN+rVV10": -2.97, "rev-vdW-DF2": -2.63, "RPBE": -1.96}], "agreement": {"margin": 0.03, "all methods but RPBE": {"on_each_member's_sign": {"agree": 2, "disagree": 0}, "on_each_pair's_order": {"agree": 1, "disagree": 0}}, "all methods": {"on_each_member's_sign": {"agree": 1, "disagree": 0, "too_close_to_tell": 1}, "on_each_pair's_order": {"agree": 1, "disagree": 0}}, "rev-vdW-DF2 against r²SCAN+rVV10": {"on_each_member's_sign": {"agree": 2, "disagree": 0}, "on_each_pair's_order": {"agree": 1, "disagree": 0}, "mean_difference": 0.34, "mean_absolute_difference_as_percent_of_the_mean_size": 14.4, "mean_absolute_difference_in_changes_between_members_as_percent_of_their_mean_size": 0.0}, "RPBE against r²SCAN+rVV10": {"on_each_member's_sign": {"agree": 1, "disagree": 0, "too_close_to_tell": 1}, "on_each_pair's_order": {"agree": 1, "disagree": 0}, "mean_difference": 1.37, "mean_absolute_difference_as_percent_of_the_mean_size": 58.2, "mean_absolute_difference_in_changes_between_members_as_percent_of_their_mean_size": 58.5}}}]}